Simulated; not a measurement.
{"formula": "BaZn(BO3)F", "space_group": "P-6", "property": "electric field gradients and quadrupole couplings", "method": {"name": "r²SCAN", "program": "dft", "known_error": "In our tests on 74 crystals, 83 quadrupole couplings of various elements lay typically 10% from the measured ones, and within 25% four times in five, though small ones can be far off."}, "notes": ["The gradients are for atoms at rest. Vzz is the tensor's principal value of largest size. A coupling is the size of eQVzz/h, for the isotope's tabulated quadrupole moment Q (Stone, IAEA, INDC(NDS)-0833, 2021).", "The remaining notes are on the crystal's structure and ground state.", "The gap in r²SCAN is typically 20 to 30% too narrow, by our tests."], "values": {"sites": {"Ba": {"Vzz_1e21_V_per_m2": -16.6, "asymmetry": 0.0, "isotope": "137Ba", "quadrupole_coupling_size_MHz": 94.7, "highest_NQR_line_MHz": 47.3}, "Zn": {"Vzz_1e21_V_per_m2": 7.17, "asymmetry": 0.0, "isotope": "67Zn", "quadrupole_coupling_size_MHz": 21.1, "highest_NQR_line_MHz": 6.34}, "B": {"Vzz_1e21_V_per_m2": 2.6, "asymmetry": 0.0, "Vzz_axis": "along c", "isotope": "11B", "quadrupole_coupling_size_MHz": 2.55, "highest_NQR_line_MHz": 1.27}, "O": {"Vzz_1e21_V_per_m2": 5.8, "asymmetry": 0.55, "isotope": "17O", "quadrupole_coupling_size_MHz": 3.59, "highest_NQR_line_MHz": 1.02}, "F": {"Vzz_1e21_V_per_m2": 4.55, "asymmetry": 0.0}}}, "structure": {"cell": {"a": 5.061, "c": 4.294}, "sites": [["Ba", "1a", 0, 0, 0], ["Zn", "1d", "1/3", "2/3", 0.5], ["B", "1f", "2/3", "1/3", 0.5], ["O", "3k", 0.3836, 0.074, 0.5], ["F", "1c", "1/3", "2/3", 0]], "relaxed_in": "r²SCAN", "starting_structure": "a measured one from the Crystallography Open Database"}, "ground_state": {"method": "r²SCAN", "program": "dft", "energy_above_hull_meV_per_atom": 8, "magnetic_order": "none"}, "notes_on_the_results": {"notes": ["By Löwdin's projections, B's p orbital along the axis of Vzz holds 0.56 electrons, and the two across it 0.64 each on average. These counts move charge from anions to cations, so they compare only between sites with like neighbours, and to about 0.03 electron. So small an imbalance says little about the gradient."]}, "run_times": {"this_property": ["r²SCAN single point with electric field gradients (7 atoms, 576 k-points): 5 s on 4 vCPUs (AMD EPYC).", "r²SCAN single point (7 atoms, 576 k-points): 6 s on 4 vCPUs (AMD EPYC).", "Together these used 44 vCPU-seconds."]}}